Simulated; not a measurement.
{"film": "Ir", "face": "Ir(111)", "precursor": "Ir(EtCp)(chd)", "co_reactants": ["N2O"], "abbreviations": {"EtCpH": "1-ethylcyclopentadiene, C7H10", "EtCp": "ethylcyclopentadienyl, C7H9", "chd": "1,3-cyclohexadiene, C6H8", "C6H6": "benzene, C6H6"}, "about": "A calculated cycle of thermal atomic layer deposition (ALD), in growth on one face of the film itself, so it says nothing of nucleation on another material. Its values are calculated, and use a measurement only where they say so. The precursor and the process may never have been tried, and volatility wasn't calculated. * marks an adsorbed species, (g) a gas and (s) a solid. Formulas show which atoms are joined, and no multiple bonds.", "caveat": "In rev-vdW-DF2's tests of this slab with Cl, CO and an adatom, a finer k-mesh than the energies' moved an energy of adsorption by up to 0.02 eV (1.0%), a wider cell (where the site was the same) by 0.05 eV (2.3%), and more held layers by 0.06 eV (2.9%), where the percentages are of those energies' mean size.", "series": ["Thermal ALD on Ir(111) with N2O, in which the metal's precursor changes", "Thermal ALD on Ir(111) from Ir(EtCp)(chd), in which the co-reactant changes", "Thermal ALD from Ir(EtCp)(chd) and N2O, in which the film or its face changes"], "conditions": "Ir(EtCp)(chd) at 10 Pa for 2 s, then N2O at 100 Pa for 10 s, each followed by 5 s in vacuum.", "method": {"slab": "The slab was cut from the crystal at rev-vdW-DF2's lattice (a = 3.859 Å), and is 11.1 Å thick, with its lowest 67% of atoms held.", "dft": "Plane-wave PAW DFT in our DFT code. Each adsorbed fragment and each step was calculated alone on a slab about 11 to 14 Å wide. Learned potentials proposed poses and paths, and rev-vdW-DF2 gave the structures and the adsorbates' harmonic vibrations. r²SCAN+rVV10, optB88-vdW and RPBE are single points on those. optB88-vdW is close kin to rev-vdW-DF2, so their agreement shows little. RPBE has no dispersion, and can leave a molecule unbound on those structures, which acts as a false barrier to its landing, so its kinetics means little for bulky precursors.", "network": "The steps were listed by rule: the loss of each ligand, the scissions of small fragments, chosen transfers of H and of ligands, and the ways to volatile products. A step outside that list may be faster. A metal complex or silane that any of our cycles doses is taken only in the pose in which it lands, even where a step makes it on the face. Some have a form that is lower by 0.2 to about 2 eV, so such a step can be far too slow. A larger ligand breaks down only by the one or two routes that a rough search with the learned potential PET-MAD found easiest, and takes H in one order. That choice matters: for one Ru precursor, adding other cycles' carbon fragments cut the growth 7 to 600 times, and the precursor's own deposition thousands of times.", "rates": "Harmonic transition-state theory, on the adsorbates' own modes less a saddle's lowest, with those under 50 cm⁻¹ raised to that, and ideal gases with their full entropy. There's no tunnelling, and equivalent paths count once. Diffusion and a molecule's landing in its adsorbed state are assumed to have no barrier. An atom joins or leaves a solid, with no barrier, as a bare adatom. On a flat face a lone one usually lies well above the solid, so the last ligand may leave more easily at a real step or island. A metal atom can also do so with one of the face's O, as at a kink, and in a further run with one halogen. Either can give etching, which may or may not be real. Where DFT's layers of a compound film's own elements, or of Al or Zn, gather into islands, atoms also pass straight between those and the solids, which can speed etching as well as growth, though a step's values are a lone adatom's. Other atoms first have to leave theirs.", "simulation": "Our own mean-field rate equations, with 15 sites a nm² and nothing fitted to measurements, ran from the clean face for up to 100 cycles. Residues can go on building up for thousands, so even a growth that isn't marked as still changing may later fall, or stop. By-products never return, one with a metal, Si or B but no C or H leaves no faster than its vapour pressure in that functional allows (where it isn't also a reactant, and the calculated solids and 100 Pa of O2 can make it up; RPBE's is often many powers of ten above the others', and can give false etching), and the face keeps its structure. In a cycle, residues stay on top and block the face, and a solid that their chemical potentials favour is only noted. The precursor was also run by itself, on the steps that all its cycles on this face share, and once more with its metal's carbides, nitrides, oxides and phosphides free to grow and one atomic layer of the film within reach. Any carbon of its own can also become graphite, with no barrier, in a third such run, and in no other. In those three its own O, and its N except on a nitride, are crowded as its other fragments are. No other solid has a surface of its own, so the model can miss the growth of an oxide that ends a real window. The cycles ended sooner only where they repeated exactly, or were very slow to integrate. Any others are marked as still changing if their deposit varied by over 5% plus 0.005 atoms a nm² in the last 30, unless they swing. A swing's mean can depend on the time steps. Bare foreign adatoms that are under 1e-20 a site name no solid, unless the face also holds islands of them, or bare carbon chains.", "crowding": "A fragment's binding weakens as in DFT's layers of it, or of one with the same two or more atoms other than H, and steeply beyond the densest, which a small cell can make too sharp for a large ligand. Any other, and NH3, is raised by the layer's spreading pressure times its van der Waals footprint, and if it's volatile by at most its binding. Any attraction in DFT's layers is left out, unless single atoms gather into islands. A gas with a calculated vapour pressure counts as volatile above 1e-4 Pa, a sharp switch that can itself start or stop the growth. Only this cycle's own layers lend their curves, so another cycle on this face may crowd the same fragment differently. A molecule that may lie on top of the layer takes almost no room, so one that evaporates slowly can pile up past a layer. A metal complex's saddle is raised as its reactants are, and any other by the mean of its two sides. There are no hydrogen bonds between unlike species, so NH3 and H2O are hindered too much. In 5678 of our rev-vdW-DF2 calculations of a fragment or a saddle in a layer of another, made after this rule was chosen, the mean rise was 0.52 eV, and 0.80 eV by this rule, whose mean error was 0.50 eV (77% of the rises' mean size). 40% of those layers were of O, CO, Cl or F, and 75% on pure metals. A full layer can jam, since a step's products need their whole size in it, which can give a false lack of growth. Growth can be very sensitive to those sizes: making one residue 7% smaller cut one cycle's a hundredfold, and giving fragments that differ only in H their own sizes, in place of one, moved some onsets by over 200 K, in several functionals alike. The model also assumes that H crowds only H, that bare metal atoms crowd only each other, that a co-reactant's own O, N, halogen, Si, B, Al or Zn species crowd only each other (but for O beside a halide or oxide precursor), and that all the rest crowd each other. In DFT's layers those groups do crowd each other. The assumption stands in for a real layer's defects and for reactions on top of it, so the groups' amounts can add up to more than a real face holds. One further run has a single group. Where a layer was calculated in two cells, and its lone fragment binds more strongly in the wider one than in the narrower, that gain is left out, as is any smaller repulsion."}, "checks_against_measurements": ["This model missed our pass mark against published processes (70% of each outcome right, and temperatures within 50 K, better than guessing their median and 75% in order). So did an earlier version, whose cases guided its changes. It ran at its own doses, on flat faces, and is fitted to no case, but wasn't built blind to any. Growth counted, self-limited or not, at any temperature that the paper tried, unless one foreign solid stayed favoured. The figures are rev-vdW-DF2's. Its new cases are too few for a pass. Of 6 processes that grew the metal, it grew it in 3, but all of those are just old cases with one more dose. In 6 that grew an oxide or a nitride, it grew no metal, but nothing else either. For 7 precursors, its temperatures of decomposition were a mean 219 K from the published ones (42% of the absolute temperature; +162 K with its sign), or 120 K (23%; +40 K) if their carbon can become graphite, against 85 K for guessing their median. Many of the published ones are only upper bounds, and one is disputed. On the old cases, which are no test of the changes, it grew the metal in 19 of the 24 that did (RPBE in 4, and rev-vdW-DF2 in 2 if every adsorbate crowds every other), and wrongly in 3 of the 11 that didn't. It was off by 78 K (16%; +58 K) in 18 lowest reported temperatures of growth, against 47 K for guessing, and by 267 K (50%; +255 K) in 8 of decomposition, or 126 K (24%; +37 K) with graphite, against 86 K. Temperatures outside 50 to 650 °C count as those ends, and without graphite 9 of the 15 precursors didn't decompose below 650 °C. Most of the processes that grew the metal burn the ligands of Ru, Rh or Ir, and none confirms the model's growth from a chloride, or of a silicide or an aluminide.", "Against the tabulated enthalpies of 26 whole reactions of 12 precursors (halides, carbonyls and RuO₄), for each molecule of precursor, the mean absolute error was 1.57 eV (47% of the mean size) in rev-vdW-DF2, 1.59 (47%) in r²SCAN+rVV10, 1.94 (57%) in optB88-vdW and 1.76 (52%) in RPBE. Every one was too far uphill in every method, so the methods' spread doesn't show this error. VASP repeated three of them in all but RPBE, and was a further 0.05 to 0.36 eV uphill (2% to 13% of the error). In rev-vdW-DF2, 93 differences between them of over 0.3 eV (5.1 on average) were 15% off, and 95% had the right sign. So rev-vdW-DF2 missed our pass mark (0.5 eV and 15%). For 3 that burn two precursors' ligands, the mean absolute error was 5.53 eV (8.9% of the mean size) in rev-vdW-DF2, 4.46 (7.1%) in r²SCAN+rVV10, 5.67 (9.1%) in optB88-vdW and 4.88 (7.8%) in RPBE. So rev-vdW-DF2 missed our pass mark (the same).", "Against 15 barriers of small molecules on Ru, Rh, Ir and NiAl, derived from measurements (three are those of functionals that match molecular beams, one of them RPBE), the mean absolute error was 0.41 eV (46% of the mean size) in rev-vdW-DF2, 0.50 (55%) in r²SCAN+rVV10, 0.35 (39%) in optB88-vdW and 0.16 (18%) in RPBE. On average rev-vdW-DF2 put the 7 from the gas 0.56 eV (77%) too low, the 5 splittings on the surface 0.29 eV (31%) too low and the 3 recombinations 0.28 eV (22%) too high. In rev-vdW-DF2, 29 differences between them of over 0.2 eV (0.87 on average) were 58% off, and 86% had the right sign. So rev-vdW-DF2 missed our pass mark (0.2 eV and 25%, with differences under 50% off and 85% right in sign). RPBE met it. Trends between faces are barely tested. No measured case had a halogen, a precursor or a large ligand, or was on Mo or a silicide.", "Against 9 binding energies of H, O and small molecules on Ru, Rh and Ir, derived from measurements, the mean absolute error was 0.33 eV (29% of the mean size) in rev-vdW-DF2, 0.49 (43%) in r²SCAN+rVV10, 0.33 (29%) in optB88-vdW and 0.29 (25%) in RPBE. In rev-vdW-DF2, all of them were too strong. RPBE's error is mostly that of NH₃ and two alkanes, which it binds too weakly or not at all. In rev-vdW-DF2, 7 differences between them of over 0.2 eV (0.61 on average) were 25% off, and 100% had the right sign. So rev-vdW-DF2 missed our pass mark (0.2 eV and 25%, with differences under 50% off and 85% right in sign). Trends between faces are barely tested. No measured case had a halogen, a precursor or a large ligand, or was on Mo or a compound."], "this_network": {"fragments": 125, "steps": {"with a saddle": 212, "with no saddle on their lowest proposed path": 1, "with an estimated top": 6, "left out for want of a value": 1}, "layers": 18, "left_out": ["CH3CH* + O* → CH3C* + OH*"]}, "how_steps_are_given": "Each functional's list is the reaction energy and the barrier (electronic, in eV), and log10 of the rate constant per second at 200, 300 and 400 °C. All are for the bare face, and count from reactants that lie apart, so crowding changes them. A rate is the constant times each reactant's coverage, and a landing's is for one site at its dose's pressure. The bonds and the prefactor are rev-vdW-DF2's, and the prefactor goes with the electronic barrier at 300 °C. The lists of fastest steps rank only scissions, chosen transfers and desorption, and not additions or most other reverse steps, which may be faster.", "cycle": {"simulation": "rev-vdW-DF2's at 350 °C", "outcome": "self-limited growth", "its last cycle's balance for each Ir atom, to two figures, without traces but with side reactions, which an endless supply of gas can make huge": "1.3 Ir(EtCp)(chd)(g) + 39 N2O(g) → Ir(s) + 0.27 IrO3(g) + 0.25 C6H6(g) + 15 CO2(g) + 0.048 CO(g) + 3.3 H2(g) + 39 N2(g) + 0.66 O2(g) + 6.7 H2O(g)", "route": "One closed route along that cycle's net flows, for one unit of Ir. Others run beside it, so its net reaction needn't be the balance.", "net": {"reaction": "Ir(EtCp)(chd)(g) + 69/2 N2O(g) → Ir(s) + 13 CO2(g) + 69/2 N2(g) + 17/2 H2O(g)", "electronic energy, and free energy at 200, 300 and 400 °C with each gas at 1 bar, in eV": {"rev-vdW-DF2": [-81.63, -98.0, -101.09, -104.24], "r²SCAN+rVV10": [-85.64, -102.01, -105.09, -108.24], "optB88-vdW": [-84.64, -101.01, -104.1, -107.25], "RPBE": [-84.69, -101.06, -104.15, -107.3]}, "agreement": "The functionals agree on the sign at 300 °C, where they differ by up to 4.00 eV, or 4% of its mean size.", "by_other_methods": {"about": "Enthalpy at 298 K, partly from measurement. The gases and the solid's free atoms are in each method, in Gaussians, with rev-vdW-DF2's vibrations. The atoms condense by their elements' measured enthalpies of sublimation (CRC Handbook, 2000), and a compound forms from its elements in rev-vdW-DF2. It has no spin–orbit coupling, whose lowering of a heavy atom would put deposition further downhill. No rate or simulation uses it. Against the tabulated enthalpies of 12 reductions of gaseous halides and oxides by H₂, the mean absolute error was 0.46 eV (20% of the mean size) in ωB97M-V, 0.55 (23%) in ωB97M(2) and 0.35 (15%) in CCSD(T). So ωB97M-V missed our pass mark (0.5 eV and 15%). On the 26 reactions by which the slabs' methods were checked, the mean absolute error was 0.72 eV (21% of the mean size) in ωB97M-V, 0.85 (25%) in ωB97M(2) and 0.32 (9.4%) in CCSD(T). On the 3 that burn ligands, the mean absolute error was 1.68 eV (2.7% of the mean size) in ωB97M-V, 1.68 (2.7%) in ωB97M(2) and 0.32 (2.1%) in CCSD(T) (on the 1 that gave a value). No scored case had Rh or Ir.", "enthalpy_at_25_°C_eV": {"CCSD(T)": -106.9, "ωB97M-V": -106.72, "ωB97M(2)": -104.74}}}, "doses": [{"dose": "Ir(EtCp)(chd)", "sum": "Ir(EtCp)(chd)(g) + 11/2 O* → Ir(s) + CCHCHC(C)CHC* + CCHCHCHC* + 11/2 H2O(g) + C*", "steps": [{"step": "Ir(EtCp)(chd)(g) → Ir(EtCp)(chd)*", "rev-vdW-DF2": [-1.29, 0.0, 3.6, 3.6, 3.5], "r²SCAN+rVV10": [-1.71, 0.0, 3.6, 3.6, 3.5], "optB88-vdW": [-1.39, 0.0, 3.6, 3.6, 3.5], "RPBE": [0.55, 0.55, -7.9, -6.9, -6.1]}, {"step": "Ir(EtCp)(chd)* → Ir(chd)* + (EtCp)*", "note": "Its top is the highest of several saddles.", "rev-vdW-DF2": [-2.9, 0.42, 9.3, 9.9, 10.4], "r²SCAN+rVV10": [-3.12, 0.38, 9.8, 10.3, 10.7], "optB88-vdW": [-2.75, 0.55, 8.0, 8.8, 9.4], "RPBE": [-2.21, 1.06, 2.5, 4.3, 5.6], "bonds_at_the_saddle": "Ir–C 2.13 Å", "log10_prefactor": 13.6}, {"step": "Ir(chd)* → Ir(cyclo[CH2CHCHCHCHCH])* + H*", "rev-vdW-DF2": [-0.08, 0.57, 8.1, 8.8, 9.4], "r²SCAN+rVV10": [-0.14, 0.59, 7.8, 8.7, 9.2], "optB88-vdW": [-0.04, 0.58, 8.0, 8.8, 9.3], "RPBE": [0.04, 0.87, 4.9, 6.2, 7.2], "bonds_at_the_saddle": "C–H 1.53 Å", "log10_prefactor": 13.9}, {"step": "(EtCp)* → cyclo[C(CHCH3)CHCHCHCH]* + H*", "rev-vdW-DF2": [-0.56, 0.42, 9.7, 10.3, 10.8], "r²SCAN+rVV10": [-0.69, 0.35, 10.5, 10.9, 11.3], "optB88-vdW": [-0.5, 0.51, 8.7, 9.5, 10.0], "RPBE": [-0.36, 0.56, 8.2, 9.0, 9.7], "bonds_at_the_saddle": "C–H 1.39 Å", "log10_prefactor": 14.0}, {"step": "Ir(cyclo[CH2CHCHCHCHCH])* → Ir* + cyclo[CH2CHCHCHCHCH]*", "rev-vdW-DF2": [0.1, 0.68, 4.5, 5.6, 6.4], "r²SCAN+rVV10": [0.0, 0.62, 5.2, 6.2, 6.9], "optB88-vdW": [0.19, 0.78, 3.5, 4.8, 5.7], "RPBE": [0.91, 1.55, -4.7, -2.0, -0.1], "bonds_at_the_saddle": "Ir–C 2.31 Å", "log10_prefactor": 11.6}, {"step": "cyclo[C(CHCH3)CHCHCHCH]* → cyclo[C(CHCH2)CHCHCHCH]* + H*", "rev-vdW-DF2": [-0.11, 0.69, 6.5, 7.6, 8.4], "r²SCAN+rVV10": [-0.17, 0.67, 6.8, 7.9, 8.6], "optB88-vdW": [-0.03, 0.81, 5.4, 6.7, 7.6], "RPBE": [0.09, 0.87, 4.6, 6.1, 7.1], "bonds_at_the_saddle": "C–H 1.48 Å", "log10_prefactor": 13.7}, {"step": "cyclo[C(CHCH2)CHCHCHCH]* → cyclo[C(CHCH)CHCHCHCH]* + H*", "rev-vdW-DF2": [0.07, 0.71, 6.8, 8.0, 8.8], "r²SCAN+rVV10": [-0.05, 0.63, 7.7, 8.7, 9.4], "optB88-vdW": [0.15, 0.82, 5.6, 7.0, 7.9], "RPBE": [0.12, 0.77, 6.1, 7.4, 8.3], "bonds_at_the_saddle": "C–H 1.47 Å", "log10_prefactor": 14.2}, {"step": "cyclo[C(CHCH)CHCHCHCH]* → cyclo[C(CHC)CHCHCHCH]* + H*", "rev-vdW-DF2": [0.06, 0.56, 8.6, 9.4, 10.0], "r²SCAN+rVV10": [0.03, 0.53, 8.9, 9.7, 10.3], "optB88-vdW": [0.1, 0.62, 8.0, 8.9, 9.6], "RPBE": [0.09, 0.58, 8.3, 9.2, 9.8], "bonds_at_the_saddle": "C–H 1.54 Å", "log10_prefactor": 14.3}, {"step": "cyclo[C(CHC)CHCHCHCH]* → cyclo[C(CHC)CCHCHCH]* + H*", "rev-vdW-DF2": [0.53, 1.11, 2.8, 4.6, 5.9], "r²SCAN+rVV10": [0.48, 1.11, 2.7, 4.6, 5.9], "optB88-vdW": [0.61, 1.22, 1.5, 3.6, 5.0], "RPBE": [0.58, 1.19, 1.9, 3.9, 5.3], "bonds_at_the_saddle": "C–H 1.56 Å", "log10_prefactor": 14.3}, {"step": "cyclo[CH2CHCHCHCHCH]* → C6H6* + H*", "rev-vdW-DF2": [-0.47, 0.44, 9.3, 9.9, 10.4], "r²SCAN+rVV10": [-0.54, 0.41, 9.6, 10.2, 10.6], "optB88-vdW": [-0.41, 0.54, 8.2, 9.0, 9.6], "RPBE": [-0.35, 0.55, 8.1, 9.0, 9.6], "bonds_at_the_saddle": "C–H 1.50 Å", "log10_prefactor": 13.8}, {"step": "cyclo[C(CHC)CCHCHCH]* → cyclo[C(CHC)CCCHCH]* + H*", "rev-vdW-DF2": [0.47, 1.09, 3.6, 5.5, 6.9], "r²SCAN+rVV10": [0.55, 1.16, 3.0, 5.0, 6.4], "optB88-vdW": [0.32, 1.01, 4.5, 6.3, 7.5], "RPBE": [0.08, 0.84, 6.3, 7.8, 8.8], "bonds_at_the_saddle": "C–H 1.49 Å", "log10_prefactor": 15.2}, {"step": "C6H6* → cyclo[CCHCHCHCHCH]* + H*", "rev-vdW-DF2": [0.56, 1.2, 2.2, 4.2, 5.7], "r²SCAN+rVV10": [0.47, 1.16, 2.6, 4.5, 5.9], "optB88-vdW": [0.62, 1.29, 1.2, 3.4, 4.9], "RPBE": [0.6, 1.26, 1.6, 3.7, 5.2], "bonds_at_the_saddle": "C–H 1.58 Å", "log10_prefactor": 14.7}, {"step": "cyclo[C(CHC)CCCHCH]* → CCHCHC(C)CHC*", "note": "Its top is the highest of several saddles.", "rev-vdW-DF2": [-0.96, 0.18, 11.5, 11.8, 12.0], "r²SCAN+rVV10": [-1.16, 0.16, 11.7, 11.9, 12.1], "optB88-vdW": [-0.8, 0.26, 10.6, 11.0, 11.3], "RPBE": [-0.69, 0.26, 10.6, 11.0, 11.3], "bonds_at_the_saddle": "C–C 1.81 Å", "log10_prefactor": 13.3}, {"step": "cyclo[CCHCHCHCHCH]* → cyclo[CCCHCHCHCH]* + H*", "rev-vdW-DF2": [0.26, 1.01, 3.8, 5.6, 6.9], "r²SCAN+rVV10": [0.37, 1.17, 2.1, 4.2, 5.7], "optB88-vdW": [0.09, 0.84, 5.6, 7.1, 8.1], "RPBE": [-0.25, 0.51, 9.1, 10.0, 10.7], "bonds_at_the_saddle": "C–H 1.23 Å", "log10_prefactor": 14.5}, {"step": "cyclo[CCCHCHCHCH]* → CCHCHCHCHC*", "rev-vdW-DF2": [-0.6, 1.0, 3.3, 5.1, 6.3], "r²SCAN+rVV10": [-0.85, 1.04, 2.9, 4.7, 6.0], "optB88-vdW": [-0.36, 1.08, 2.5, 4.4, 5.7], "RPBE": [-0.09, 1.03, 3.0, 4.8, 6.1], "bonds_at_the_saddle": "C–C 1.85 Å", "log10_prefactor": 13.9}, {"step": "CCHCHCHCHC* → CCHCHCHCC* + H*", "rev-vdW-DF2": [0.47, 1.58, -1.3, 1.4, 3.4], "r²SCAN+rVV10": [0.55, 1.74, -3.0, 0.0, 2.2], "optB88-vdW": [0.34, 1.5, -0.5, 2.1, 4.0], "RPBE": [0.12, 1.29, 1.7, 4.0, 5.5], "bonds_at_the_saddle": "C–H 1.41 Å", "log10_prefactor": 15.3}, {"step": "CCHCHCHCC* → CCHCHCHC* + C*", "rev-vdW-DF2": [-0.56, 0.9, 4.0, 5.6, 6.7], "r²SCAN+rVV10": [-0.75, 0.92, 3.8, 5.4, 6.6], "optB88-vdW": [-0.4, 1.0, 3.0, 4.8, 6.0], "RPBE": [-0.23, 1.04, 2.5, 4.4, 5.7], "bonds_at_the_saddle": "C–C 1.92 Å", "log10_prefactor": 13.5}, {"step": "Ir* → Ir(s)", "reaction_energy_eV": {"rev-vdW-DF2": -1.83, "r²SCAN+rVV10": -1.93, "optB88-vdW": -1.73, "RPBE": -1.72}}, {"step": "H* + O* → OH*", "times": "11", "rev-vdW-DF2": [0.26, 1.18, 1.0, 3.1, 4.6], "r²SCAN+rVV10": [0.29, 1.33, -0.6, 1.8, 3.5], "optB88-vdW": [0.25, 1.21, 0.7, 2.9, 4.4], "RPBE": [0.2, 1.17, 1.1, 3.2, 4.7], "bonds_at_the_saddle": "O–H 1.43 Å", "log10_prefactor": 13.5}, {"step": "2 OH* → H2O* + O*", "times": "11/2", "rev-vdW-DF2": [-0.49, 0.0, 13.0, 13.1, 13.1], "r²SCAN+rVV10": [-0.47, 0.0, 13.0, 13.1, 13.1], "optB88-vdW": [-0.48, 0.0, 13.0, 13.1, 13.1], "RPBE": [-0.58, 0.0, 13.0, 13.1, 13.1], "bonds_at_the_saddle": "O–H 1.23 Å, H–O 1.20 Å", "log10_prefactor": 13.1}, {"step": "H2O* → H2O(g)", "times": "11/2", "rev-vdW-DF2": [0.53, 0.53, 10.0, 10.8, 11.3], "r²SCAN+rVV10": [0.7, 0.7, 8.2, 9.3, 10.1], "optB88-vdW": [0.52, 0.52, 10.1, 10.9, 11.4], "RPBE": [0.08, 0.08, 13.0, 13.1, 13.1], "log10_prefactor": 15.5}]}, {"dose": "N2O", "sum": "CCHCHC(C)CHC* + CCHCHCHC* + 69/2 N2O(g) + C* → 13 CO2(g) + 69/2 N2(g) + 3 H2O(g) + 11/2 O*", "steps": [{"step": "CCHCHC(C)CHC* → CCHCHCCHC* + C*", "rev-vdW-DF2": [0.07, 1.46, -2.2, 0.4, 2.3], "r²SCAN+rVV10": [-0.01, 1.42, -1.8, 0.8, 2.6], "optB88-vdW": [0.04, 1.51, -2.7, 0.1, 2.0], "RPBE": [0.05, 1.61, -3.8, -0.9, 1.2], "bonds_at_the_saddle": "C–C 2.71 Å", "log10_prefactor": 13.3}, {"step": "CCHCHCCHC* → CHCCHCHC* + C*", "rev-vdW-DF2": [0.17, 1.29, -0.2, 2.1, 3.8], "r²SCAN+rVV10": [0.1, 1.31, -0.5, 1.9, 3.6], "optB88-vdW": [0.2, 1.27, -0.1, 2.2, 3.9], "RPBE": [0.21, 1.31, -0.4, 1.9, 3.6], "bonds_at_the_saddle": "C–C 2.23 Å", "log10_prefactor": 13.4}, {"step": "CHCCHCHC* → CCHCHC* + CH*", "note": "Its lowest proposed path had no saddle. Any further barrier is the height of a pose on that path over the lowest one.", "rev-vdW-DF2": [-0.46, 3.3, 4.9, 6.1], "r²SCAN+rVV10": [-0.66, 0.95, 3.2, 4.9, 6.1], "optB88-vdW": [-0.28, 0.99, 2.8, 4.5, 5.8], "RPBE": [-0.27, 0.98, 2.9, 4.6, 5.8], "log10_prefactor": 13.2}, {"step": "CCHCHC* → CHCHC* + C*", "rev-vdW-DF2": [0.53, 1.65, -3.9, -0.9, 1.2], "r²SCAN+rVV10": [0.42, 1.69, -4.3, -1.3, 0.9], "optB88-vdW": [0.54, 1.65, -4.0, -0.9, 1.2], "RPBE": [0.57, 1.69, -4.3, -1.2, 0.9], "bonds_at_the_saddle": "C–C 2.13 Å", "log10_prefactor": 13.6}, {"step": "N2O(g) → N2O*", "times": "69/2", "rev-vdW-DF2": [-0.56, 0.0, 5.1, 5.0, 5.0], "r²SCAN+rVV10": [-0.74, 0.0, 5.1, 5.0, 5.0], "optB88-vdW": [-0.59, 0.0, 5.1, 5.0, 5.0], "RPBE": [0.26, 0.26, -1.1, -0.5, -0.1]}, {"step": "N2O* → N2* + O*", "times": "69/2", "rev-vdW-DF2": [-2.32, 0.03, 12.9, 12.9, 12.9], "r²SCAN+rVV10": [-2.5, 0.05, 12.7, 12.8, 12.8], "optB88-vdW": [-2.36, 0.02, 13.0, 13.0, 13.1], "RPBE": [-2.34, 0.04, 12.8, 12.9, 12.9], "bonds_at_the_saddle": "N–O 1.50 Å", "log10_prefactor": 13.2}, {"step": "N2* → N2(g)", "times": "69/2", "rev-vdW-DF2": [0.62, 0.62, 9.5, 10.5, 11.2], "r²SCAN+rVV10": [0.77, 0.77, 8.0, 9.3, 10.1], "optB88-vdW": [0.6, 0.6, 9.8, 10.8, 11.4], "RPBE": [0.18, 0.18, 13.0, 13.1, 13.1], "log10_prefactor": 16.0}, {"step": "CCHCHCHC* + O* → CCHCH(O)CHC*", "rev-vdW-DF2": [0.71, 1.25, -1.2, 1.1, 2.8], "r²SCAN+rVV10": [0.72, 1.4, -2.8, -0.2, 1.6], "optB88-vdW": [0.77, 1.26, -1.2, 1.1, 2.7], "RPBE": [0.76, 1.26, -1.3, 1.0, 2.7], "bonds_at_the_saddle": "C–O 2.01 Å", "log10_prefactor": 12.1}, {"step": "CCHCH(O)CHC* → CCHCHO* + CHC*", "rev-vdW-DF2": [0.11, 0.87, 5.2, 6.7, 7.8], "r²SCAN+rVV10": [0.01, 0.9, 4.9, 6.5, 7.6], "optB88-vdW": [0.09, 0.84, 5.5, 7.0, 8.0], "RPBE": [-0.01, 0.87, 5.2, 6.8, 7.9], "bonds_at_the_saddle": "C–C 2.26 Å", "log10_prefactor": 14.4}, {"step": "CCHCHO* → CCHCO* + H*", "times": "2", "rev-vdW-DF2": [-0.08, 0.65, 7.9, 8.9, 9.6], "r²SCAN+rVV10": [-0.07, 0.68, 7.5, 8.5, 9.3], "optB88-vdW": [-0.04, 0.71, 7.1, 8.3, 9.1], "RPBE": [-0.16, 0.56, 8.8, 9.6, 10.2], "bonds_at_the_saddle": "C–H 1.46 Å", "log10_prefactor": 14.5}, {"step": "CCHCO* → CHC* + CO*", "times": "2", "rev-vdW-DF2": [-0.43, 0.69, 6.9, 8.1, 8.9], "r²SCAN+rVV10": [-0.61, 0.68, 7.0, 8.2, 9.0], "optB88-vdW": [-0.43, 0.67, 7.1, 8.3, 9.1], "RPBE": [-0.52, 0.69, 6.9, 8.2, 9.0], "bonds_at_the_saddle": "C–C 2.06 Å", "log10_prefactor": 14.2}, {"step": "CHC* → CH* + C*", "times": "3", "rev-vdW-DF2": [-0.72, 0.72, 5.1, 6.4, 7.3], "r²SCAN+rVV10": [-0.79, 0.73, 5.1, 6.4, 7.3], "optB88-vdW": [-0.68, 0.74, 5.0, 6.3, 7.2], "RPBE": [-0.65, 0.76, 4.8, 6.1, 7.1], "bonds_at_the_saddle": "C–C 2.29 Å", "log10_prefactor": 12.8}, {"step": "CH* → C* + H*", "times": "4", "rev-vdW-DF2": [0.47, 1.1, 2.6, 4.5, 5.8], "r²SCAN+rVV10": [0.37, 1.05, 3.2, 4.9, 6.2], "optB88-vdW": [0.5, 1.17, 1.9, 3.9, 5.3], "RPBE": [0.54, 1.17, 1.9, 3.9, 5.3], "bonds_at_the_saddle": "C–H 1.53 Å", "log10_prefactor": 14.2}, {"step": "CHCHC* + O* → CCHCHO*", "rev-vdW-DF2": [-0.27, 1.24, 0.0, 2.3, 3.9], "r²SCAN+rVV10": [-0.21, 1.4, -1.7, 0.9, 2.7], "optB88-vdW": [-0.34, 1.2, 0.5, 2.7, 4.2], "RPBE": [-0.44, 1.25, 0.0, 2.3, 3.9], "bonds_at_the_saddle": "C–O 2.19 Å", "log10_prefactor": 13.2}, {"step": "C* + O* → CO*", "times": "11", "rev-vdW-DF2": [-1.25, 1.87, -6.5, -3.0, -0.6], "r²SCAN+rVV10": [-1.18, 2.06, -8.5, -4.7, -2.0], "optB88-vdW": [-1.36, 1.87, -6.5, -3.0, -0.6], "RPBE": [-1.66, 1.83, -6.0, -2.6, -0.3], "bonds_at_the_saddle": "C–O 1.82 Å", "log10_prefactor": 13.4}, {"step": "CO* + O* → CO2*", "times": "13", "rev-vdW-DF2": [0.8, 1.28, -0.9, 1.5, 3.2], "r²SCAN+rVV10": [0.99, 1.42, -2.3, 0.4, 2.2], "optB88-vdW": [0.75, 1.3, -1.0, 1.4, 3.0], "RPBE": [0.36, 1.35, -1.5, 1.0, 2.7], "bonds_at_the_saddle": "O–C 1.76 Å", "log10_prefactor": 12.8}, {"step": "CO2* → CO2(g)", "times": "13", "rev-vdW-DF2": [0.17, 0.17, 12.3, 12.5, 12.6], "r²SCAN+rVV10": [0.26, 0.26, 11.4, 11.7, 11.9], "optB88-vdW": [0.22, 0.22, 11.8, 12.0, 12.2], "RPBE": [-0.1, 0.0, 13.0, 13.1, 13.1], "log10_prefactor": 14.0}, {"step": "H* + O* → OH*", "times": "6", "values": "as above"}, {"step": "2 OH* → H2O* + O*", "times": "3", "values": "as above"}, {"step": "H2O* → H2O(g)", "times": "3", "values": "as above"}]}]}, "competing_reactions": {"fastest_steps_of_each_reactant_and_ligand": {"Ir(EtCp)(chd)*": [{"step": "Ir(EtCp)(chd)* → Ir(chd)* + (EtCp)*", "values": "as above"}, {"step": "Ir(EtCp)(chd)* → Ir(cyclo[CH2CHCHCHCHCH])(EtCp)* + H*", "rev-vdW-DF2": [-2.67, 0.52, 8.6, 9.6, 10.2], "r²SCAN+rVV10": [-2.94, 0.67, 7.0, 8.2, 9.1], "optB88-vdW": [-2.51, 0.51, 8.7, 9.6, 10.2], "RPBE": [-1.53, 0.06, 13.0, 13.1, 13.1], "bonds_at_the_saddle": "C–H 1.61 Å", "log10_prefactor": 14.1}, {"step": "Ir(EtCp)(chd)* → Ir(cyclo[C(CHCH3)CHCHCHCH])(chd)* + H*", "rev-vdW-DF2": [-2.99, 0.61, 8.1, 9.1, 9.9], "r²SCAN+rVV10": [-3.33, 0.62, 7.9, 9.0, 9.8], "optB88-vdW": [-2.77, 0.73, 6.8, 8.0, 9.0], "RPBE": [-1.42, 0.77, 6.4, 7.7, 8.7], "bonds_at_the_saddle": "C–H 1.44 Å", "log10_prefactor": 14.5}, {"step": "Ir(EtCp)(chd)* → Ir(EtCp)(chd)(g)", "rev-vdW-DF2": [1.29, 1.29, 5.0, 7.3, 9.0], "r²SCAN+rVV10": [1.71, 1.71, 0.5, 3.6, 5.8], "optB88-vdW": [1.39, 1.39, 3.9, 6.4, 8.2], "RPBE": [-0.55, 0.0, 13.0, 13.1, 13.1], "log10_prefactor": 18.7}], "N2O*": [{"step": "N2O* → N2* + O*", "values": "as above"}, {"step": "N2O* → N2O(g)", "rev-vdW-DF2": [0.56, 0.56, 10.4, 11.4, 12.1], "r²SCAN+rVV10": [0.74, 0.74, 8.5, 9.8, 10.7], "optB88-vdW": [0.59, 0.59, 10.2, 11.2, 11.9], "RPBE": [-0.26, 0.0, 13.0, 13.1, 13.1], "log10_prefactor": 16.4}, {"step": "N2O* → NO* + N*", "rev-vdW-DF2": [-1.36, 0.31, 9.9, 10.4, 10.8], "r²SCAN+rVV10": [-1.42, 0.38, 9.1, 9.8, 10.3], "optB88-vdW": [-1.24, 0.37, 9.2, 9.9, 10.4], "RPBE": [-1.17, 0.33, 9.7, 10.3, 10.7], "bonds_at_the_saddle": "N–N 1.82 Å", "log10_prefactor": 13.2}], "(EtCp)*": [{"step": "(EtCp)* → cyclo[C(CHCH3)CHCHCHCH]* + H*", "values": "as above"}, {"step": "(EtCp)* + O* → cyclo[C(CHCH3)CHCHCHCH]* + OH*", "rev-vdW-DF2": [-0.3, 1.06, 3.0, 4.8, 6.0], "r²SCAN+rVV10": [-0.4, 1.13, 2.3, 4.2, 5.5], "optB88-vdW": [-0.25, 1.07, 3.0, 4.7, 6.0], "RPBE": [-0.16, 1.02, 3.4, 5.1, 6.3], "bonds_at_the_saddle": "C–H 1.43 Å, H–O 1.15 Å", "log10_prefactor": 14.1}], "chd*": [{"step": "chd* → cyclo[CH2CHCHCHCHCH]* + H*", "rev-vdW-DF2": [-0.48, 0.44, 9.2, 9.8, 10.3], "r²SCAN+rVV10": [-0.6, 0.4, 9.6, 10.2, 10.6], "optB88-vdW": [-0.42, 0.53, 8.2, 9.0, 9.6], "RPBE": [-0.35, 0.56, 7.9, 8.8, 9.4], "bonds_at_the_saddle": "C–H 1.48 Å", "log10_prefactor": 13.7}, {"step": "chd* → chd(g)", "rev-vdW-DF2": [2.53, 2.53, -7.9, -3.2, 0.0], "r²SCAN+rVV10": [2.96, 2.96, -12.5, -7.0, -3.3], "optB88-vdW": [2.38, 2.38, -6.3, -1.9, 1.1], "RPBE": [0.81, 0.81, 10.5, 11.9, 12.9], "log10_prefactor": 19.0}]}, "the_precursor_alone": {"about": "One dose and purge of the precursor on the clean face at 400 °C, in rev-vdW-DF2's simulation.", "gases_given_off_less_taken_up_per_nm2": {"H2(g)": 7.2, "Ir(EtCp)(chd)(g)": -1.4, "C6H6(g)": 0.3}, "left_on_each_nm2": {"CCHCHC(C)CHC*": 1.3, "CCHCHCHC*": 1.1, "CCHCHC*": 0.45, "C*": 0.38}, "one_of_its_routes": "Ir(EtCp)(chd)(g) → Ir(s) + C6H6(g) + CCHCHC(C)CHC* + 4 H2(g)", "steps": [{"step": "Ir(EtCp)(chd)(g) → Ir(EtCp)(chd)*", "values": "as above"}, {"step": "Ir(EtCp)(chd)* → Ir(chd)* + (EtCp)*", "values": "as above"}, {"step": "Ir(chd)* → Ir(cyclo[CH2CHCHCHCHCH])* + H*", "values": "as above"}, {"step": "(EtCp)* → cyclo[C(CHCH3)CHCHCHCH]* + H*", "values": "as above"}, {"step": "Ir(cyclo[CH2CHCHCHCHCH])* → Ir* + cyclo[CH2CHCHCHCHCH]*", "values": "as above"}, {"step": "cyclo[C(CHCH3)CHCHCHCH]* → cyclo[C(CHCH2)CHCHCHCH]* + H*", "values": "as above"}, {"step": "cyclo[C(CHCH2)CHCHCHCH]* → cyclo[C(CHCH)CHCHCHCH]* + H*", "values": "as above"}, {"step": "cyclo[C(CHCH)CHCHCHCH]* → cyclo[C(CHC)CHCHCHCH]* + H*", "values": "as above"}, {"step": "cyclo[C(CHC)CHCHCHCH]* → cyclo[C(CHC)CCHCHCH]* + H*", "values": "as above"}, {"step": "cyclo[CH2CHCHCHCHCH]* → C6H6* + H*", "values": "as above"}, {"step": "cyclo[C(CHC)CCHCHCH]* → cyclo[C(CHC)CCCHCH]* + H*", "values": "as above"}, {"step": "cyclo[C(CHC)CCCHCH]* → CCHCHC(C)CHC*", "values": "as above"}, {"step": "C6H6* → C6H6(g)", "rev-vdW-DF2": [2.29, 2.29, -6.0, -1.8, 1.1], "r²SCAN+rVV10": [2.73, 2.73, -10.8, -5.8, -2.3], "optB88-vdW": [2.04, 2.04, -3.4, 0.3, 2.9], "RPBE": [0.5, 0.5, 13.0, 13.1, 13.1], "log10_prefactor": 18.3}, {"step": "2 H* → H2*", "times": "4", "rev-vdW-DF2": [0.96, 1.01, 4.0, 6.0, 7.3], "r²SCAN+rVV10": [1.18, 1.19, 2.2, 4.4, 6.0], "optB88-vdW": [0.88, 0.95, 4.7, 6.5, 7.8], "RPBE": [0.77, 0.93, 4.9, 6.7, 7.9], "bonds_at_the_saddle": "H–H 0.76 Å", "log10_prefactor": 14.9}, {"step": "H2* → H2(g)", "times": "4", "rev-vdW-DF2": [0.05, 0.05, 11.1, 11.0, 11.0], "r²SCAN+rVV10": [0.06, 0.06, 11.0, 10.9, 10.9], "optB88-vdW": [0.06, 0.06, 11.0, 10.9, 10.9], "RPBE": [-0.02, 0.0, 11.8, 11.6, 11.5], "log10_prefactor": 11.4}, {"step": "Ir* → Ir(s)", "values": "as above"}]}, "by_thermodynamics": {"about": "Each reactant's most favourable overall reaction by itself or with the film, whatever its rate, among the calculated solids and this network's gases, by rev-vdW-DF2's free energy at 300 °C.", "Ir(EtCp)(chd)": {"reaction": "Ir(EtCp)(chd)(g) → Ir(s) + 35/4 C(s) + 17/4 CH4(g)", "electronic energy, and free energy at 200, 300 and 400 °C with each gas at 1 bar, in eV": {"rev-vdW-DF2": [-5.58, -7.75, -8.15, -8.54], "r²SCAN+rVV10": [-5.75, -7.93, -8.33, -8.71], "optB88-vdW": [-5.77, -7.94, -8.34, -8.73], "RPBE": [-4.66, -6.84, -7.24, -7.62]}, "agreement": "The functionals agree on the sign at 300 °C, where they differ by up to 1.10 eV, or 14% of its mean size."}, "N2O": {"reaction": "1/2 Ir(s) + N2O(g) → 1/2 IrO2(s) + N2(g)", "electronic energy, and free energy at 200, 300 and 400 °C with each gas at 1 bar, in eV": {"rev-vdW-DF2": [-1.68, -1.61, -1.59, -1.57], "r²SCAN+rVV10": [-1.9, -1.83, -1.81, -1.79], "optB88-vdW": [-1.89, -1.82, -1.8, -1.78], "RPBE": [-1.3, -1.23, -1.21, -1.19]}, "agreement": "The functionals agree on the sign at 300 °C, where they differ by up to 0.60 eV, or 37% of its mean size."}}, "decomposition_in_the_gas": {"method": "Single points in Gaussian bases in our DFT code, on PBE0-D3(BJ) structures, for the single steps that a search with the learned potential OrbMol-v2 found likeliest. Saddles have transition-state theory's rates, and bonds that break without one a ceiling, from rejoining at every collision. The rates are for 10 Pa of the vapour in 100 Pa of N2, and are forward ones alone, so less is lost where the products rejoin. Surfaces, chains and routes of several steps aren't counted, and can be far faster. Against 5 measured rates of silanes' and aluminium alkyls' eliminations at high pressure, the rates were off by a mean factor of 18.1 in ωB97M-V, 19.8 in PBE0-D3(BJ) and 86.0 in r²SCAN-D4. As free-energy barriers, in ωB97M-V, 8 differences between them of over 0.2 eV (0.68 on average) were 29% off, and 100% had the right sign. So ωB97M-V missed our pass mark (tenfold, with differences under 50% off and 85% right in sign). No transition metal's rate was checked, nor the slowing at low pressure. These rates aren't in the simulation.", "Ir(EtCp)(chd)": {"fastest_at_400_°C": "Ir(EtCp)(chd) → Ir(cyclo[C(CH2)CHCHCHCH])(chd) + CH3", "doubts": ["A cyclic diene can pass its hydrogens to the metal and on to another ligand, or lose them as H2, in several steps, which the total lacks."], "log10 of a ceiling on the calculated channels' forward rate per second at 200, 300 and 400 °C": {"ωB97M-V": [-18.8, -12.1, -7.4], "PBE0-D3(BJ)": [-17.1, -10.7, -6.2], "r²SCAN-D4": [-13.6, -7.8, -3.8], "ωB97M(2)": [-19.1, -12.3, -7.6], "CCSD(T)": [-18.1, -11.6, -7.0]}}, "N2O": {"fastest_at_400_°C": "N2O → N2 + O", "doubts": ["Some of these results are doubtful; see the notes after them."], "log10 of a ceiling on the calculated channels' forward rate per second at 200, 300 and 400 °C": {"ωB97M-V": [-8.2, -5.2, -3.2], "PBE0-D3(BJ)": [-12.3, -8.5, -5.9], "r²SCAN-D4": [-14.2, -10.2, -7.3], "ωB97M(2)": [-8.5, -5.5, -3.4], "CCSD(T)": [-7.4, -4.6, -2.6]}, "notes_on_the_results": {"doubts": ["The fastest channel, N2O → N2 + O, needs a change of spin, so its real rate may be lower by many powers of ten."]}}}}, "simulated_growth": {"about": "Simulated every 25 °C. Growth is the metal's atoms a nm² in the last cycle, and counts from 0.15. It's unlimited, as in chemical vapour deposition, if it's over 30 or if a dose of the precursor by itself still deposits over a quarter as much after 200 to 1,900 s of it, on the shared steps, which lack any traps or routes that this cycle's add. That deposit may then still be changing, by tenfold or more. What one reactant deposits otherwise is named at about that share, and etching is a net loss of the metal. Such rates assume an endless supply of gas. Self-limited growth needn't be saturated, since the cycle may clear the residues that stop a reactant by itself. A window is where growth is self-limited, the metal's share of the deposit is within 9 at.% of the film's, the precursor doesn't go on depositing with its residues, and no foreign solid is named. One is named only if it's favoured at the end of every dose (in unlimited growth, of the precursor's), among the elements and the incomplete set of compounds, nearly all binary, that were calculated. The face also has to hold over one atom a nm² of each of its foreign elements, even if only in whole ligands, so a solid may be favoured within a window too. Of several, the one that gains most for each of its atoms is named, though another may be more stable. All four functionals put every checked deposition from a halide, a carbonyl or RuO4 too far uphill, by about half of its enthalpy's mean size, so a lack of growth, or etching, may be false even where they agree.", "doubt": "The precursor's carbon has no sink in the model's main runs, so any that stays shuts the face, and limits the growth by assumption. A lack of deposition by the precursor alone, or a window's upper end, is therefore no sign that it's stable. In the other limit, if its carbon can also become graphite with no barrier, which may be too easy, the precursor alone first goes on depositing at 350 °C in rev-vdW-DF2. Only bare C atoms and chains become graphite, so any other fragments can jam the face, and delay that by over 100 K. IrO3 leaves as fast as its vapour pressure in the model allows at 350 to 400 °C in rev-vdW-DF2; 500 to 625 °C in r²SCAN+rVV10; 350 to 475 °C in optB88-vdW. That rate is an upper bound, and the pressure can be several powers of ten off, so any etching, onset or end of growth there is unsure. Up to 400 °C the film is etched as IrO3 in only some functionals (400 °C in rev-vdW-DF2; 350 to 400 °C in RPBE), so that may be their error. At 350 °C that gas's vapour pressure is about 1e-5 Pa in rev-vdW-DF2, 1e-10 Pa in r²SCAN+rVV10, 1e-6 Pa in optB88-vdW and 1e6 Pa in RPBE. Whether rev-vdW-DF2 has a window rests on which adsorbates are assumed to crowd each other.", "rev-vdW-DF2": {"outcomes": {"50 to 250 °C": "no growth of Ir, with solid C favoured", "275 to 300 °C": "self-limited growth, with solid C favoured", "325 to 375 °C": "self-limited growth", "400 to 650 °C": "etching"}, "°C": [100, 150, 200, 250, 300, 350, 400], "Ir in a cycle": [0, 0, 0, 0, 1.1, 1.2, -0.92], "Ir from the precursor alone, with no sink for its carbon": [0, 0, 0, 0, 0, 0, 0], "Ir from the precursor alone, if its residues can form solids, and its carbon graphite, with no barrier": [0, 0, 0, 0, 0, 0.45, 3.6], "C left in broken ligands by its first dose": [16, 17, 17, 16, 17, 17, 17], "at_250_°C_where_the_cycles_give_no_growth": {"left_on_each_nm2": {"O*": 9.4, "CCHCHC*": 3.7, "CCHCHC(C)CHC*": 0.42}}}, "r²SCAN+rVV10": {"outcomes": {"50 °C": "no growth of Ir, with solid IrO2 favoured", "75 to 275 °C": "no growth of Ir, with solid C favoured", "300 to 325 °C": "self-limited growth, with solid C favoured", "350 to 550 °C": "self-limited growth", "575 to 650 °C": "etching"}, "°C": [100, 150, 200, 250, 300, 350, 400], "Ir in a cycle": [0, 0, 0, 0, 0.24, 1.5, 1.6], "Ir from the precursor alone, with no sink for its carbon": [0, 0, 0, 0, 0, 0, 0], "Ir from the precursor alone, if its residues can form solids, and its carbon graphite, with no barrier": [0, 0, 0, 0, 0, 0, 2.2], "C left in broken ligands by its first dose": [17, 17, 18, 17, 17, 18, 18], "at_275_°C_where_the_cycles_give_no_growth": {"left_on_each_nm2": {"O*": 11, "CCHCHC*": 4.2, "CCHCHC(C)CHC*": 0.13}, "most_limiting_step": "The face is still slowly filling with C, of which the doses remove less than they bring."}}, "optB88-vdW": {"outcomes": {"50 to 275 °C": "no growth of Ir, with solid C favoured", "300 °C": "self-limited growth, with solid C favoured", "325 to 375 °C": "self-limited growth", "400 °C": "no growth of Ir", "425 to 650 °C": "etching"}, "°C": [100, 150, 200, 250, 300, 350, 400], "Ir in a cycle": [0, 0, 0, 0, 0.95, 1.9, 0.093], "Ir from the precursor alone, with no sink for its carbon": [0.018, 0, 0, 0, 0, 0, 0], "Ir from the precursor alone, if its residues can form solids, and its carbon graphite, with no barrier": [0.018, 0, 0, 0, 0, 0.87, 4.6], "earlier_cycles_that_did_grow_where_the_last_doesn't,_if_ten_or_more": {"275 °C": 16}, "C left in broken ligands by its first dose": [10, 15, 17, 17, 18, 18, 18], "at_275_°C_where_the_cycles_give_no_growth": {"left_on_each_nm2": {"O*": 7.7, "CCHCHC*": 3.7, "CCHCHC(C)CHC*": 0.2, "C*": 0.12}, "most_limiting_step": "CCHCHC* → CHCHC* + C*, in the dose and purge of N2O. Its barrier on the bare face is 1.65 eV. Made ten times faster both ways, it raises the growth a few cycles later from 0.15 to 0.52, the most of 45 tried that pile up no residue. Over the last 20 of 200 more cycles the mean growth is 0.52 with that haste, and 0.15 without."}}, "RPBE": {"outcomes": {"50 to 325 °C": "no growth of Ir", "350 to 650 °C": "etching"}, "°C": [100, 150, 200, 250, 300, 350, 400], "Ir in a cycle": [0, 0, 0, -0.016, -0.075, -0.27, -0.83], "Ir from the precursor alone, with no sink for its carbon": [0, 0, 0, 0, 0, 0, 0], "Ir from the precursor alone, if its residues can form solids, and its carbon graphite, with no barrier": [0, 0, 0, 0, 0, 0, 0], "C left in broken ligands by its first dose": [0, 0, 0, 0, 0, 0, 0], "at_325_°C_where_the_cycles_give_no_growth": {"left_on_each_nm2": {"O*": 3.9}}}, "rev-vdW-DF2, if every adsorbate crowds every other": {"50 to 300 °C": "no growth of Ir, with solid C favoured", "325 to 475 °C": "etching, with solid C favoured", "500 to 650 °C": "etching"}}, "one_simulated_cycle": {"about": "Cycle 4 of rev-vdW-DF2's simulation at 350 °C, on each nm². Only the largest amounts are given.", "doses": [{"dose": "Ir(EtCp)(chd)", "gases_given_off_less_taken_up": {"H2(g)": 4.0, "H2O(g)": 4.0, "Ir(EtCp)(chd)(g)": -1.5, "CO2(g)": 1.1, "C6H6(g)": 0.3, "CO(g)": 0.057, "HCN(g)": 0.0066}, "left_after_its_purge": {"O*": 1.4, "CCHCHC(C)CHC*": 1.4, "CCHCHCHC*": 1.2, "C*": 0.29, "CCHCHC*": 0.28}}, {"dose": "N2O", "gases_given_off_less_taken_up": {"N2O(g)": -47, "N2(g)": 47, "CO2(g)": 17, "H2O(g)": 4.1, "O2(g)": 0.81, "IrO3(g)": 0.33, "NO(g)": 0.023}, "left_after_its_purge": {"O*": 7.8}}]}, "simulated_window_up_to_400_°C": {"rev-vdW-DF2": "325 to 375 °C", "r²SCAN+rVV10": "350 to 400 °C", "optB88-vdW": "325 to 375 °C", "RPBE": "none", "agreement": "The functionals disagree on whether there is one.", "rev-vdW-DF2, if every adsorbate crowds every other": "none", "rev-vdW-DF2, if the steps whose tops weren't found have no barrier": "325 to 375 °C", "what the precursor's own deposition leaves of each window if its carbon can also become graphite with no barrier": {"rev-vdW-DF2": "325 °C", "r²SCAN+rVV10": "350 to 375 °C", "optB88-vdW": "325 °C"}, "caveat": "Within rev-vdW-DF2's window, a long dose of the precursor by itself favours solid C. It might go on decomposing on that solid, which the model can't show, so a real window may end far lower.", "solids_within_a_cycle": "At 350 °C rev-vdW-DF2 favours solid C after Ir(EtCp)(chd), by 0.67 eV an atom; and IrO2 after N2O, by 0.17 eV an atom. The model keeps such atoms on top, for another dose to remove, so a real film may be less pure, or that solid.", "self-limited growth, without the window's other conditions": {"rev-vdW-DF2": "275 to 375 °C", "r²SCAN+rVV10": "300 to 400 °C", "optB88-vdW": "300 to 375 °C", "RPBE": "none"}}}